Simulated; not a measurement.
{"formula": "CoSi2", "space_group": "Fm-3m", "property": "sound speeds, the Debye temperature, and rough estimates of the thermal conductivity", "method": {"name": "Christoffel's equation for sound, starting from the crystal as relaxed in revPBE+D3", "program": "dft", "run_in": "revPBE+D3", "by_quantity": ["Debye temperature, longitudinal speed of sound, transverse speed of sound: revPBE+D3, from the elastic constants"], "in_general": "The elastic constants, from strained cells in the ground state's own method, give the speeds and the Debye temperature. Cahill's model gives the conductivity of a glass, and Slack's formula a rough one for the crystal, with no scattering calculated and the anharmonicity guessed from Poisson's ratio. In our test on 51 measured crystals, with r²SCAN's elastic constants, Slack's was typically off by a factor of 2.6, either way. The ground state's own program gives the stresses. Our own scripts fit the elastic constants to them, and apply the published formulas."}, "values": {"longitudinal_sound_speed_of_a_polycrystal_in_km/s": 7.68, "shear_sound_speed_of_a_polycrystal_in_km/s": 3.84, "Debye_mean_of_the_sound_speeds_in_km/s": 4.28, "highest_sound_speed_in_any_direction_in_km/s": 8.03, "lowest_sound_speed_in_any_direction_in_km/s": 3.2, "acoustic_impedance_of_a_polycrystal_in_MRayl": 40.1, "Debye_temperature_from_the_elastic_constants_in_K": 553, "least_lattice_thermal_conductivity_at_300_K_by_Cahill's_model_in_W/(m_K)": 1.26, "lattice_thermal_conductivity_at_300_K_by_Slack's_formula_in_W/(m_K)": null}, "structure": {"cell": {"a": 5.272}, "sites": [["Co", "4a", 0, 0, 0], ["Si", "8c", 0.25, 0.25, 0.25]], "relaxed_in": "revPBE+D3", "starting_structure": "a measured one from the Crystallography Open Database"}, "notes_on_the_results": {"notes": ["Sound, from the elastic constants by the DFT code's revPBE+D3: in a polycrystal 7.68 km/s lengthwise and 3.84 in shear, from a bulk modulus of 206 GPa, a shear modulus of 76.8 GPa and a density of 5.22 g/cm³. Its acoustic impedance is 40.1 MRayl.", "The three waves' speeds in km/s are 7.28, 4.34 and 4.34 along a. Over all directions they range from 3.20 to 8.03.", "Debye temperature: 553 K, from a mean speed of 4.28 km/s, which is over the single crystal's directions and weights the slowest waves most.", "Cahill's model gives 1.26 W/(m K) at 300 K for the conductivity that its lattice would have as a glass, which is roughly the least that it could have.", "In revPBE+D3 it is a metal, whose electrons carry and scatter heat, so Slack's estimate is left out."]}, "run_times": {"this_calculation": ["revPBE+D3 relaxation in a fixed cell for the elastic constants, 2 runs (3 atoms, 20×20×20 k-mesh, 4 steps): 8 to 20 s each on 16 vCPUs."]}}